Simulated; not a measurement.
{"formula": "Ca(BF4)F", "space_group": "C2/c", "property": "band gap", "method": {"name": "HSE06, without phonons or spin–orbit coupling, but for the values that name the coupling", "program": "dft"}, "structure": {"cell": {"a": 8.116, "b": 7.538, "c": 7.987, "beta": 118.88}, "sites": [["Ca", "4c", 0.25, 0.25, 0], ["B", "4e", 0, 0.1432, 0.25], ["F", "4e", 0, 0.6657, 0.25], ["F", "8f", 0.0906, 0.249, 0.1761], ["F", "8f", 0.1332, 0.0354, 0.3967]], "relaxed_in": "r²SCAN", "starting_structure": "a calculated one from the Alexandria database"}, "values": {"band_gap_eV": 9.01, "gap_type": "direct", "valence_top_at": "Γ", "conduction_bottom_at": "Γ", "least_direct_gap_eV": 9.01, "band_gap_with_spin_orbit_eV": 9.0}, "ground_state": {"method": "r²SCAN", "program": "dft", "energy_above_hull_meV_per_atom": 74, "band_gap_eV": 7.7, "magnetic_order": "none"}, "notes_on_the_results": {"notes": ["The gap with spin–orbit coupling is HSE06's, less the 0.01 eV that the coupling takes from the gap in r²SCAN on this structure."], "on_the_method": {"known_error": "In our tests on 19 halides to which it gave over 6 eV, HSE06 was 2 eV narrower than the measured gap on average."}}, "run_times": {"this_property": ["HSE06 single point with band energies (14 atoms, 30 k-points, bands at 4 k-points): 15 s on 16 vCPUs (AMD EPYC).", "r²SCAN+SOC single point with band energies (14 atoms, 45 k-points, with a search for the band edges over many further k-points): 12 s on 16 vCPUs (AMD EPYC).", "Together these used 7.2 vCPU-minutes.", "Of these, the runs added for a study of the band edges with spin–orbit coupling (methods run: r²SCAN+SOC) used 3.2 vCPU-minutes.", "A calculation may also rest on runs that weren't added for it."]}}